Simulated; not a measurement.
{"formula": "In2Te3", "space_group": "C2/m", "property": "plasma frequency and Fermi velocity", "method": {"name": "r²SCAN+rVV10", "program": "The DFT code and BoltzTraP2 26.3.1", "known_error": "In our tests on 28 metals, its plasma frequencies missed the measured ones by 13% in the median and were mostly too high, most of all in the magnets Fe and FeSn, at 1.7 and 2.6 times the measured."}, "notes": ["BoltzTraP2 interpolated the bands from 4069 irreducible k-points. The sums over the Fermi surface are at 300 K, without spin–orbit coupling. The plasma frequency is Drude's, unscreened. All electrons are taken to have one mean free path λ, which isn't calculated. Correlations that make electrons heavier are left out."], "caution": "Some of these results are doubtful; see the notes after them.", "structure": {"cell": {"a": 7.325, "b": 12.788, "c": 7.394, "beta": 110.22}, "sites": [["In", "2a", 0, 0, 0], ["In", "2d", 0, 0.5, 0.5], ["In", "4g", 0, 0.3558, 0], ["Te", "4i", 0.2338, 0, 0.7293], ["Te", "8j", 0.2386, 0.3363, 0.7644]], "relaxed_in": "r²SCAN+rVV10", "starting_structure": "a calculated one from the Alexandria database"}, "values": {"plasma_frequency_eV": 0.67, "rms_fermi_velocity_1e5_m_per_s": 2.16, "resistivity_times_mean_free_path_1e-16_ohm_m2": 261, "lowest_plasma_frequency_eV": 0.62, "highest_plasma_frequency_eV": 0.74, "resistivity_times_mean_free_path_along_best_axis_1e-16_ohm_m2": 233, "resistivity_times_mean_free_path_along_worst_axis_1e-16_ohm_m2": 309}, "ground_state": {"method": "r²SCAN+rVV10", "program": "dft", "energy_above_hull_meV_per_atom": 76, "magnetic_order": "none"}, "notes_on_the_results": {"notes": ["The plasma frequency is 0.74 eV at 8° from the normal to the bc plane, 0.64 along b and 0.62 at 8° from c, with a root mean square of 0.67. On their own k-mesh, these sums have 0.12 states per eV and atom at the Fermi level.", "The resistivity times λ is 233 × 10⁻¹⁶ Ω m² at 13° from the normal to the bc plane, 253 along b and 309 at 13° from c, with a harmonic mean of 261.", "In this method it has few carriers, whose number rests on a slight overlap of the bands, so these figures are only rough.", "The remaining notes are on the crystal's structure and ground state.", "The crystal lies 76 meV per atom above another structure of this formula, one from our own calculations in space group Cc.", "The ground state's bands, in r²SCAN+rVV10, touch or overlap only slightly, and that functional can close a real gap.", "Spin–orbit coupling takes the ground state's density of states at the Fermi level from 0.14 to 0.19 per eV per atom."]}, "run_times": {"this_property": ["r²SCAN+rVV10 single point with band energies, 10 runs (10 atoms, 135 k-points): from 17 s (bands at 88 k-points) to 2.0 min (bands at 2,034 k-points) on 16 vCPUs (Intel Xeon), summing to 9.0 min.", "BoltzTraP2, band interpolation and Boltzmann transport, 4 runs (10 atoms, 5 bands): from 2 s (88 irreducible k-points) to 9 s (1,459 irreducible k-points) on 4 vCPUs (AMD EPYC), summing to 16 s.", "BoltzTraP2, band interpolation and Boltzmann transport (10 atoms, 5 bands, 4,069 irreducible k-points): 46 s on 32 vCPUs (Intel Xeon).", "Together these used 2.8 vCPU-hours."]}}